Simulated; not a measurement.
{"formula": "MgFe2F6", "space_group": "Pnnm", "property": "refractive index and optical absorption", "method": {"name": "r²SCAN+U by independent particles, moved to HSE06's gap, without excitons, local fields, phonons or spin–orbit coupling", "program": "dft", "known_error": "We have no test on magnets, and in our tests on 54 other crystals with direct gaps over 1.2 eV, it missed the refractive index measured below the gap by 3% on average."}, "notes": ["In a magnet one shift for all transitions is crude, and those within an ion's own shell, which colour many such crystals, are missing.", "The onsets share the error of HSE06's gap. In our tests on 44 magnetic insulators of 3d metals, HSE06 missed the measured gap, mostly an edge of absorption, by 0.7 eV on average, and was usually too wide.", "The remaining notes are on the crystal's structure and ground state.", "In our tests on five chlorides and bromides, the gap in r²SCAN with a U was up to 1.5 eV too narrow. We have tested no fluoride, whose gap may be several eV too narrow.", "r²SCAN+U can choose the wrong magnetic order, or give one to a crystal that really has none."], "structure": {"cell": {"a": 4.854, "b": 5.401, "c": 8.574}, "sites": [["Mg", "2a", 0, 0, 0], ["Fe", "4f", 0, 0.5, 0.1882], ["F", "4g", 0.1958, 0.32, 0], ["F", "8h", 0.2223, 0.8417, 0.168]], "relaxed_in": "r²SCAN+U (U = 2.5 eV on Fe)", "starting_structure": "a calculated one from the Alexandria database"}, "values": {"refractive_index_at_long_wavelengths": 1.47, "electronic_permittivity": 2.15, "refractive_index_at_589_nm": 1.48, "refractive_index_at_589_nm_by_polarisation": {"along a": 1.46, "along b": 1.49, "along c": 1.48}, "birefringence_at_long_wavelengths": 0.023, "birefringence_at_589_nm": 0.024, "abbe_number": 72, "onset_of_direct_absorption_at_1_per_μm_eV": 6.06, "onset_above_band_gap_eV": 2.22, "onset_of_direct_absorption_at_10_per_μm_eV": 8.15, "direct_absorption_at_589_nm_per_μm": 0, "efficiency_of_an_ideal_solar_cell_0.5_μm_thick_by_direct_absorption_percent": 0.0}, "ground_state": {"method": "r²SCAN+U", "program": "dft", "energy_above_hull_meV_per_atom": 55, "magnetic_order": "antiferromagnetic"}, "notes_on_the_results": {"notes": ["Every transition is moved up by 0.73 eV, which makes the least direct gap 3.84 eV, as in HSE06. That is also its band gap.", "The transition across r²SCAN+U's least direct gap, at Γ, is forbidden or nearly so: its Kane energy 2|p|²/m is under 0.01 eV. No transition at that point up to 3.0 eV higher has a mean Kane energy of 1 eV.", "Direct absorption that is under 1 per μm, but can still matter in a thick piece, begins at the least direct gap of 3.84 eV.", "Some polarisation reaches 1 per μm at 6.04 eV, and at 6.32 eV all of them do, a spread of 0.27 eV. By axis, it is first reached at 6.08 eV along a, 6.04 eV along b and 6.32 eV along c. In between, the strongest absorption falls back to 1.9 per μm, at 6.18 eV.", "Up to 11 eV, the mean ε₂, smoothed by 0.1 eV, has peaks of 0.26 at 6.5 eV, 0.32 at 7.4 eV and 1.6 at 10.1 eV."]}, "run_times": {"this_property": ["HSE06 single point with band energies (18 atoms, 24 k-points, bands at 4 k-points, spin-polarised): 36 s on 16 vCPUs (AMD EPYC).", "r²SCAN+U single point with independent-particle optics (18 atoms, 180 k-points, 90-point k-mesh for the optics, 155 bands, k·p interpolation between the k-points, spin-polarised): 73 s on 16 vCPUs (AMD EPYC).", "r²SCAN+U single point with independent-particle optics (18 atoms, 180 k-points, 1 k-point for the optics, 48 empty bands, spin-polarised): 45 s on 16 vCPUs (AMD EPYC).", "Together these used 41 vCPU-minutes."]}}